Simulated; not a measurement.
{"formula": "CuF2", "space_group": "P2_1/c", "property": "effective masses", "method": {"name": "r²SCAN without spin–orbit coupling or phonons, as the bare bands' conductivity masses, averaged over each edge's carriers at 300 K", "program": "The DFT code and BoltzTraP2 26.3.1"}, "notes": ["A carrier's mass is the harmonic mean over directions.", "The distance to the next band is the least at one k-point, among the states within 0.1 eV of the edge.", "The moments are held in their order, which a real crystal may have lost at 300 K. Another order, even of nearly the same energy, can halve or double a heavy mass.", "The remaining notes are on the crystal's structure and ground state.", "r²SCAN can choose the wrong magnetic order, or give one to a crystal that really has none."], "caution": "Some of these results are doubtful; see the notes after them.", "values": {"electron_mass_mₑ": 5.4, "electron_masses_by_direction_mₑ": {"along c": 2.4, "along b": 12, "normal to the bc plane": 17}, "electron_density_of_states_mass_mₑ": 10, "effective_density_of_conduction_states_at_300_K_per_cm3": 8.4e+20, "distance_to_the_next_conduction_band_of_its_spin_eV": 0.0, "hole_mass_mₑ": 4.6, "hole_masses_by_direction_mₑ": {"at 6° from the normal to the bc plane": 2.9, "at 6° from c": 6.2, "along b": 7.0}, "hole_density_of_states_mass_mₑ": 4.5, "effective_density_of_valence_states_at_300_K_per_cm3": 2.4e+20, "distance_to_the_next_valence_band_of_its_spin_eV": 0.15}, "structure": {"cell": {"a": 3.331, "b": 4.528, "c": 5.303, "beta": 120.58}, "sites": [["Cu", "2a", 0, 0, 0], ["F", "4e", 0.2483, 0.1993, 0.7904]], "relaxed_in": "r²SCAN", "starting_structure": "a measured one from the Crystallography Open Database"}, "ground_state": {"method": "r²SCAN", "program": "dft", "energy_above_hull_meV_per_atom": 0, "magnetic_order": "antiferromagnetic"}, "notes_on_the_results": {"notes": ["The gap of these bands, 1.37 eV, is well under HSE06's, 4.70, but HSE06 can overstate the gaps of such compounds, so either may be the nearer.", "The magnetic cell is twice as large as the crystal's primitive cell. That folds the bands, so the next band can be the same one, brought from another wavevector.", "The remaining notes are on the crystal's structure and ground state.", "Only estimates put some other structures of this formula higher, so one may still be lower. They rest partly on a stored DFT result in the DFT code's r²SCAN, and partly on a structure that a learned potential relaxed, and DFT didn't.", "Without a U, the gap in r²SCAN of a compound with moments on an open d shell can be several times too narrow."], "on_the_method": {"known_error": "We have no test on magnets or on bands as narrow as its electrons' and holes', whose masses depend strongly on the functional, and whose real carriers often hop as small polarons."}}, "run_times": {"this_property": ["r²SCAN single point with band energies, 5 runs (12 atoms, 294 k-points, spin-polarised): from 15 s (bands at 85 k-points) to 52 s (bands at 116 k-points) on 16 vCPUs, summing to 2.3 min.", "BoltzTraP2, band interpolation and Boltzmann transport (12 atoms, 10 bands, 466 irreducible k-points): 9 s on 4 vCPUs (AMD EPYC).", "Together these used 38 vCPU-minutes."]}}